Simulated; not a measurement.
{"formula": "Fr2CuBrCl3", "space_group": "I4mm", "property": "relaxed structure and formation energy", "method": {"name": "r²SCAN+rVV10", "program": "dft", "known_error": "On compounds with a large volume per atom in our tests, it missed measured formation enthalpies by 0.06 eV per atom and volumes by 1.7% on average."}, "notes": ["A learned potential took the relaxation's first steps, and DFT finished it. No distortion of lower symmetry was looked for, except any that an order of spins or orbitals brings, so the crystal may be unstable against one.", "The values with spin–orbit coupling rest on a further run, with no atom moved and the spins started along c. All the others leave it out.", "The hull is built from a list of measured and predicted phases of these elements, in the same method. Most of those were relaxed by a learned potential and then loosely by DFT, which in a few left the potential's cell as it was.", "The states at the Fermi level are averaged over about 0.1 eV.", "A label such as Fr1 counts that element's sites, in the structure's order.", "Our list of phases has no other structure of this formula, so none was compared.", "Nearly all the compounds of Fr from which the hull is built are copies of like elements' compounds, so a missing competing phase is likelier than usual.", "r²SCAN binds monovalent Cu in halides too weakly against divalent Cu and the metal, by 0.3 to 0.5 eV for each Cu atom in our tests against measurement. So it makes the real CuCl, CuBr and CuI unstable, and halides with less Cu too stable.", "Francium has no stable isotope, so this crystal is radioactive.", "Without a U, r²SCAN+rVV10 can turn an insulating oxide or halide with moments into a metal.", "r²SCAN+rVV10 can give a metal moments that are too large, or that the real one lacks, and can choose the wrong order."], "caution": "Some of these results are doubtful; see the notes after them.", "values": {"formation_energy_eV_per_atom": -1.572, "energy_above_hull_meV_per_atom": 35, "band_gap_eV": 0.0, "states_at_fermi_level_per_eV_per_atom": 0.12, "unenhanced_sommerfeld_coefficient_mJ_per_K2_per_mol_of_atoms": 0.28, "density_g_per_cm3": 5.2, "volume_Å3_per_atom": 31.77, "magnetic_order": "ferromagnetic", "kind_of_order_is_decided_in_this_method": false, "net_moment_μB_per_formula_unit": 1.0, "formation_energy_with_spin_orbit_eV_per_atom": -1.572, "band_gap_with_spin_orbit_eV": 0.0, "states_at_fermi_level_with_spin_orbit_per_eV_per_atom": 0.12, "dimensions_of_bonding": 3, "is_polar": true, "nearest_neighbours_Å": {"Cu–Cl": 2.3, "Cu–Br": 2.46, "Fr–Cl": 3.49}, "neighbours": {"Fr1": "8 Cl (4 at 3.49 and 4 at 3.63 Å) and 1 Br at 3.64 Å", "Fr2": "5 Cl (4 at 3.53 and 1 at 3.65 Å) and 4 Br at 3.63 Å", "Cu": "5 Cl (1 at 2.30 and 4 at 2.57 Å) and 1 Br at 2.46 Å [CuCl₅Br octahedron, uneven bonds]", "Br": "1 Cu at 2.46 Å and 5 Fr (4 at 3.63 and 1 at 3.64 Å)", "Cl1": "1 Cu at 2.30 Å and 5 Fr (4 at 3.63 and 1 at 3.65 Å)", "Cl2": "2 Cu at 2.57 Å (178° apart) and 4 Fr (2 at 3.49 and 2 at 3.53 Å)"}, "lowest_mixture_of_other_formulas": [{"formula": "FrCuCl3", "space_group": "P6_122", "share_of_atoms": 0.714, "formation_energy_eV_per_atom": -1.452, "structure_is_by_analogy": true}, {"formula": "FrBr", "space_group": "Pm-3m", "share_of_atoms": 0.286, "formation_energy_eV_per_atom": -1.992, "structure_is_by_analogy": true}], "energy_above_that_mixture_meV_per_atom": 35}, "structure": {"cell": {"a": 5.14, "c": 16.833}, "sites": [["Fr", "2a", 0, 0, 0], ["Fr", "2a", 0, 0, 0.2838], ["Cu", "2a", 0, 0, 0.6375], ["Br", "2a", 0, 0, 0.7837], ["Cl", "2a", 0, 0, 0.5008], ["Cl", "4b", 0, 0.5, 0.1398]], "relaxed_in": "r²SCAN+rVV10", "before_relaxation": {"source": "a guess, made by putting other elements into another crystal's structure, with its cell estimated from like compounds, by learned potentials and a fit to DFT's volumes", "space_group": "I4mm", "cell": {"a": 5.219, "c": 17.252}, "sites": [["Fr", "2a", 0, 0, 0], ["Fr", "2a", 0, 0, 0.2744], ["Cu", "2a", 0, 0, 0.6334], ["Br", "2a", 0, 0, 0.7796], ["Cl", "2a", 0, 0, 0.4974], ["Cl", "4b", 0, 0.5, 0.1358]]}}, "notes_on_the_results": {"notes": ["Through its 1 Br and 5 Cl, Cu shares corners with 4 Cu (Cu–Cl–Cu 178°). That count leaves out Fr.", "The formation energy is relative to bcc Fr (a calculated form, as the solid has never been made), fcc Cu, solid Br₂ and Cl₂ molecules.", "The relaxed crystal is itself among the listed phases, one built by analogy with a form of Cs₂CuBrCl₃.", "The magnetic order is undecided, since the lowest states are too close to rank with confidence.", "The Cu ions lie on a symmetry axis and, by a rough count from the net moment, may have their d level partly filled, and no run started from a Jahn–Teller distortion that alternates from ion to ion. So r²SCAN+rVV10 could have missed a gap that needs such a distortion, or an order of the orbitals or charges.", "Its electrons could fill whole bands, but these overlap the next by at least 1.11 eV."]}, "run_times": {"relaxation_and_ground_state": ["The learned potential PET-MAD, first guess at the structure, which DFT may not use (7 atoms): 17 s on 4 vCPUs (AMD EPYC).", "r²SCAN+rVV10 single point, 6 runs: from 21 s (7 atoms, 100 k-points, light settings) to 97 s (14 atoms, 50 k-points, spin-polarised, light settings) on 4 vCPUs (Intel Xeon), summing to 5.7 min.", "r²SCAN+rVV10 single point, 6 runs (spin-polarised): from 37 s (28 atoms, 32 k-points, light settings) to 2.6 min (28 atoms, 98 k-points) on 16 vCPUs (Intel Xeon), summing to 7.9 min.", "r²SCAN+rVV10 relaxation (7 atoms, 243 k-points, spin-polarised, 7 steps): 78 s on 16 vCPUs (Intel Xeon).", "r²SCAN+rVV10 single point with band energies, 2 runs (7 atoms, 392 k-points, spin-polarised): 44 s (bands at 15 k-points) and 71 s (bands at 111 k-points) on 16 vCPUs (Intel Xeon).", "r²SCAN+rVV10 single point with density of states (7 atoms, 147 k-points, 1,176-point k-mesh for the density of states, spin-polarised): 30 s on 16 vCPUs (Intel Xeon).", "r²SCAN+rVV10+SOC single point with density of states (7 atoms, 147 k-points, 1,176-point k-mesh for the density of states): 77 s on 16 vCPUs (AMD EPYC).", "Together these used 3.8 vCPU-hours."]}}